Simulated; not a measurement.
{"step": "Si–F + H₂O → Si–OH + HF", "site": "a dangling bond on Si, backed by three O", "place": "3.6 Å into the amorphous SiO₂ from interface 2, strained Si₀.₅Ge₀.₅(001) under SiO₂", "stack": "SiO₂ on strained Si₀.₅Ge₀.₅(001)", "series": ["water at one passivated site (at H113, a dangling bond on Si, backed by three O) in a stack of SiO₂ on strained Si₀.₅Ge₀.₅(001), by the passivant", "the step X–F + H₂O → X–OH + HF (X is the site's own atom), at the dangling bonds in a stack of SiO₂ on strained Si₀.₅Ge₀.₅(001)", "X–F + H₂O → X–OH + HF (X is the site's own atom), at the dangling bond that H113 leaves in a stack of SiO₂ on Si(001) (model 3), and in stacks of the same bonding, by the channel's share of Ge"], "model": "The clean cell has 208 atoms and is 10.9 × 10.9 Å in the plane. It repeats 18 Å of Si₀.₅Ge₀.₅ and 12 Å of amorphous SiO₂, with no vacuum. In the plane the Si₀.₅Ge₀.₅ has r²SCAN's lattice constant of Si (a = 5.444 Å). The alloy is ordered, but its atoms that bond to the film's anions are all Si, and so are those that bear H. Its band edges are those of a 16-atom cell, which in r²SCAN lay within 0.06 eV (about 10% of the gap) of the mean of six random 64-atom ones. The film is one small, fully bonded network of about 2.2 g/cm³, which stands in for the glass. The channel's atoms with one, two and three bonds to O number 2, 5 and 2 at interface 1, and 2, 5 and 0 at interface 2. The cell has the bonds of a model of SiO₂ on Si(001). That is one of 48 networks that were annealed by switching bonds under a model of springs, with six H atoms on chosen sorts of site. The learned potential PET-MAD relaxed the lowest, and r²SCAN chose among eight for a low energy, a clean gap, a small field in the channel and a usual density. The cell was aged until 47 anneals and pushes with PET-MAD proposed nothing that r²SCAN put 0.01 eV lower. r²SCAN then relaxed its atoms and its period. A real interface has many local structures, and this is only one. The disorder of so small a cell leaves a built-in field of about 0.5 V/nm in the film, in HSE06, which shifts its levels with depth.", "method": "Plane-wave PAW DFT in our DFT code, with waves that fade out about a cutoff of 510 eV and end at 561, the one k-point (¼, ¼, ¼) and 0.01 eV of Gaussian smearing. A model of springs sketched routes for this step, with its possible partners and the sides from which they meet. A learned potential followed those, and proposed 4 routes. The meta-GGA r²SCAN took a single point at each one's top, and relaxed the ends of each, with all atoms free in a fixed lattice. It ran a climbing-image nudged elastic band of five inner images on 3 of them, and the one with about the lowest top is given, with a preference for the named bonds and for low ends. The screened hybrid HSE06 then relaxed that route's ends and band again. The values in the double range-separated hybrid HISS are single points on HSE06's structures. The values in r²SCAN+rVV10 and the GGA RPBE are single points on r²SCAN's structures. The periodic images of each stage's fitted dipole are removed by this study's own model of layered dielectrics. Every functional's start, top and end were solved with a search for lower electronic states. This is one step at one site of one model, and another mechanism can be lower. The energies have no vibrations, tunnelling or temperature.", "known_errors": "Against 10 measured activation energies of H₂'s reaction with dangling bonds and of the H's loss, with zero-point terms, HSE06 was 0.35 eV off on average (16% of their size). That missed our marks, but beat predicting no change between like cases. The others' mean misses were: HISS 0.36 eV (17%), r²SCAN 0.39 eV (18%). At the Si and Ge of a channel, its barriers counted from H₂ in the gas were on average 0.33 eV too low (21%), and its energies to free an H atom 0.48 eV too high (18%). Some of the measured barriers count from H₂ dissolved in the oxide, which could move that first error by 0.1 eV (6%) either way. Those are all in Si, SiGe, SiC or SiO₂, and no other material's, passivant's or step's energy was checked. In 162 cases drawn at random, a wider search from another seed found a top over 0.1 eV lower in r²SCAN for 11, by up to 1.05 eV (65% of its barrier). In 124 cases, VASP's r²SCAN barrier on the same structures differed by 0.01 eV on average (0.9%). A site alone was relaxed once from the clean stack's structure, with no search for lower forms. ", "notes": ["In r²SCAN another route's end, with the products placed otherwise, lies 0.22 eV under this one's, so the barrier from there is that much higher."], "conventions": "The reaction energy is the end's less the start's. Each is this route's own local minimum, with the reactants or the products side by side, and their lowest form can lie well under it. Atoms keep their numbers in the clean stack, but for added ones and the site's own H, which follow those, and z runs across the layers. Each near atom is given in one periodic image, so a bond may cross the cell's edge. An IAO charge is an atom's charge in our DFT code's intrinsic atomic orbitals.", "bonds_in_HSE06": {"broken": ["Si112–F209", "O210–H212"], "formed": ["Si112–O210", "F209–H212"]}, "barrier_eV": {"HSE06": 1.29, "HISS": 1.4, "r²SCAN": 1.27, "r²SCAN+rVV10": 1.25, "RPBE": 1.23}, "reverse_barrier_eV": {"HSE06": 0.61, "HISS": 0.7, "r²SCAN": 0.63, "r²SCAN+rVV10": 0.64, "RPBE": 0.48}, "reaction_energy_eV": {"HSE06": 0.68, "HISS": 0.69, "r²SCAN": 0.64, "r²SCAN+rVV10": 0.61, "RPBE": 0.75}, "eV over the neutral passivated site alone and H₂O in the gas": {"start": {"HSE06": -0.05, "HISS": -0.11, "r²SCAN": -0.26, "r²SCAN+rVV10": -0.44, "RPBE": 0.34}, "top": {"HSE06": 1.25, "HISS": 1.28, "r²SCAN": 1.02, "r²SCAN+rVV10": 0.81, "RPBE": 1.58}, "end": {"HSE06": 0.63, "HISS": 0.58, "r²SCAN": 0.38, "r²SCAN+rVV10": 0.17, "RPBE": 1.1}}, "agreement_of_the_functionals": {"spread_of_the_barrier": "0.17 eV, or 13% of HSE06's barrier", "all_give_the_reaction_energy_one_sign": true}, "paths": {"HSE06": {"distance_along_it_angstrom": [0.0, 1.68, 3.38, 5.46, 7.43, 9.11, 10.63], "uncorrected_energy_eV": [0.0, 0.08, 0.03, 0.23, 0.67, 1.3, 0.68], "lengths_angstrom": {"Si112–F209": [1.57, 1.57, 1.58, 1.58, 1.64, 1.96, 2.81], "Si112–O210": [3.44, 3.09, 3.38, 2.77, 1.94, 1.75, 1.64], "F209–H212": [3.32, 2.97, 2.2, 2.45, 2.22, 1.2, 0.94], "O210–H212": [0.97, 0.96, 0.96, 0.96, 0.96, 1.15, 1.7]}}, "r²SCAN": {"distance_along_it_angstrom": [0.0, 1.15, 2.25, 3.68, 4.79, 6.17, 7.6], "uncorrected_energy_eV": [0.0, 0.05, 0.21, 0.61, 0.69, 1.27, 0.64], "lengths_angstrom": {"Si112–F209": [1.58, 1.57, 1.58, 1.62, 1.65, 1.99, 2.83], "Si112–O210": [3.46, 3.05, 2.79, 2.09, 1.92, 1.76, 1.65], "F209–H212": [3.32, 3.05, 2.44, 2.28, 2.15, 1.22, 0.95], "O210–H212": [0.97, 0.97, 0.96, 0.96, 0.97, 1.15, 1.71]}}}, "hydrogen's_vibrations_in_r²SCAN": {"moving_atoms_with_all_others_held": ["H212"], "harmonic_modes_per_cm": {"start": [560, 1200, 3594], "top": ["414i", 1107, 1943], "end": [658, 760, 3399]}, "zero_point_energy_to_add_eV": {"barrier": {"H": -0.143, "D": -0.101}, "reverse_barrier": {"H": -0.11, "D": -0.078}, "reaction_energy": {"H": -0.033, "D": -0.024}}}, "rates": {"about": "Estimates as (kT/h) exp(−barrier/kT), with any zero-point term above, and with no entropy or tunnelling. They are for atoms that already lie as at that end, so the supply of a reactant isn't in them. A barrier under 0.15 eV has none, nor has a path with no top between its ends, or an end that is held or that lies over a dip. The isotope ratio is from the harmonic partition functions of the modes above. An error of 0.1 eV is a factor of 18 at 125 °C, and of 6 at 400 °C.", "forward at 125 °C": {"log10_per_second": {"HSE06": -1.6, "HISS": -3.0, "r²SCAN": -1.3, "r²SCAN+rVV10": -1.1, "RPBE": -0.8}, "spread_in_decades": 2.2, "rate_over_that_with_D_for_every_moving_H": 3.8}, "forward at 400 °C": {"log10_per_second": {"HSE06": 4.6, "HISS": 3.7, "r²SCAN": 4.7, "r²SCAN+rVV10": 4.9, "RPBE": 5.0}, "spread_in_decades": 1.3, "rate_over_that_with_D_for_every_moving_H": 2.4}, "reverse at 125 °C": {"log10_per_second": {"HSE06": 6.6, "HISS": 5.5, "r²SCAN": 6.3, "r²SCAN+rVV10": 6.2, "RPBE": 8.2}, "spread_in_decades": 2.7, "rate_over_that_with_D_for_every_moving_H": 3.0}, "reverse at 400 °C": {"log10_per_second": {"HSE06": 9.4, "HISS": 8.7, "r²SCAN": 9.3, "r²SCAN+rVV10": 9.2, "RPBE": 10.4}, "spread_in_decades": 1.7, "rate_over_that_with_D_for_every_moving_H": 2.1}}, "electrons_in_HSE06": {"gap of Si₀.₅Ge₀.₅, eV": 0.74, "start": {"iao_charges": {"F209": -0.54, "O210": -0.81, "H211": 0.39, "H212": 0.39, "Si112": 1.92}, "localised orbitals over the valence edge of Si₀.₅Ge₀.₅": [{"eV": -3.28, "spin": "both", "filling": 1.0, "largest_shares": {"O210": 0.66}}]}, "top": {"iao_charges": {"F209": -0.55, "O210": -0.74, "H211": 0.45, "H212": 0.44, "Si112": 1.84}}, "end": {"iao_charges": {"F209": -0.5, "O210": -0.85, "H211": 0.43, "H212": 0.46, "Si112": 1.84}}}, "ends_in_HSE06": {"start": [{"atom": "F209", "bonds_angstrom": {"Si112": 1.575}}, {"atom": "O210", "bonds_angstrom": {"H211": 0.957, "H212": 0.965}, "bond_angles_degrees": [103.8]}, {"atom": "H211", "bonds_angstrom": {"O210": 0.957}}, {"atom": "H212", "bonds_angstrom": {"O210": 0.965}}, {"atom": "Si112", "bonds_angstrom": {"F209": 1.575, "O195": 1.603, "O199": 1.605, "O151": 1.625}, "bond_angles_degrees": [106.6, 106.6, 108.1, 109.6, 112.3, 113.5]}], "end": [{"atom": "F209", "bonds_angstrom": {"H212": 0.943}}, {"atom": "O210", "bonds_angstrom": {"H211": 0.958, "Si112": 1.645}, "bond_angles_degrees": [119.2]}, {"atom": "H211", "bonds_angstrom": {"O210": 0.958}}, {"atom": "H212", "bonds_angstrom": {"F209": 0.943}}, {"atom": "Si112", "bonds_angstrom": {"O195": 1.603, "O199": 1.614, "O151": 1.624, "O210": 1.645}, "bond_angles_degrees": [106.7, 107.4, 108.6, 109.2, 109.5, 115.3]}]}, "near_atoms_in_HSE06_angstrom": {"start": {"H212": [-2.16, 1.09, -2.54], "O210": [-2.38, 0.18, -2.31], "F209": [-0.12, -0.57, -0.51], "H211": [-1.69, -0.33, -2.73], "Si112": [-0.9, -1.82, 0.05], "O178": [0.09, 2.32, 0.96], "O199": [-1.97, -1.3, 1.13], "O151": [0.21, -2.83, 0.68], "O202": [2.34, 1.13, 1.39], "O162": [-2.29, 2.4, -0.22], "O195": [-1.6, -2.61, -1.16], "Si133": [1.54, 2.51, 1.64], "O143": [2.4, -2.4, -0.67], "Si142": [-1.0, 3.25, 0.23], "Si129": [-2.9, -0.46, 2.16], "Si120": [3.12, -0.09, 2.11], "O161": [2.06, -1.0, 2.95], "Si130": [1.51, -3.55, 0.03], "H111": [-0.55, 1.95, 3.36], "O154": [-2.04, -0.02, 3.45], "H115": [-1.01, 3.08, -2.56], "Si136": [-3.77, 1.92, 0.26], "O114": [-1.47, 2.62, -3.28], "Si1": [-1.16, 1.04, 4.33], "Si121": [-2.35, -3.2, -2.45], "O145": [-2.18, -2.18, -3.68], "O150": [-4.66, 1.16, -0.83], "Si4": [1.45, -1.75, 4.27], "Si124": [-1.24, 3.04, -4.82], "Si134": [-2.99, -1.8, -5.02], "O192": [-2.32, -0.47, -5.65], "O149": [-5.26, 0.69, -3.34], "O177": [-2.37, 2.25, -5.64]}, "top, those over 0.1 Å from the start": {"H212": [0.0, 0.0, 0.0], "O210": [-0.37, -0.5, -0.97], "F209": [0.07, -0.44, 1.12], "H211": [-0.91, -0.09, -1.65], "O199": [-2.21, -1.35, 1.03], "O151": [0.17, -2.85, 0.58], "O195": [-1.69, -2.63, -1.09], "H115": [-1.08, 2.97, -2.55], "O114": [-1.43, 2.44, -3.28], "O145": [-2.25, -2.06, -3.6], "O149": [-5.19, 0.61, -3.34]}, "end, those over 0.1 Å from the start": {"H212": [0.06, 0.14, 0.97], "O210": [-0.31, -0.55, -0.55], "F209": [0.07, -0.07, 1.89], "H211": [-0.71, -0.1, -1.29], "Si112": [-1.03, -1.89, 0.06], "O178": [0.2, 2.35, 0.84], "O199": [-2.13, -1.44, 1.15], "O195": [-1.75, -2.69, -1.13], "O161": [2.26, -1.04, 3.02], "H111": [-0.66, 1.97, 3.31], "O154": [-2.16, -0.02, 3.49], "H115": [-1.11, 3.0, -2.58], "O114": [-1.47, 2.49, -3.31], "O145": [-2.27, -2.06, -3.62], "O150": [-4.59, 1.16, -0.91]}}, "other_routes_in_r²SCAN": ["Its top lies 0.02 eV over the given one's.", "Its top lies 0.04 eV over the given one's."], "run_times": ["r²SCAN relaxation in our DFT code (208 atoms): 57 s on 16 vCPUs (AMD EPYC).", "r²SCAN single point with a search for lower states in our DFT code, 5 runs (208 to 211 atoms): 113 to 356 s each on 16 vCPUs (AMD EPYC, Intel Xeon).", "sketches of the reaction's routes from a model of springs: 3 s on 2 vCPUs (AMD EPYC).", "searches for saddles and their ends with a learned potential, and not DFT (211 atoms): 36 s on one shared H100.", "r²SCAN single point in our DFT code, 4 runs (211 atoms): 38 to 118 s each on 16 vCPUs (AMD EPYC, Intel Xeon, Intel Xeon 6975P-C).", "r²SCAN relaxation of a reaction's end in our DFT code, 9 runs (208 to 211 atoms): 72 to 315 s each on 16 vCPUs (AMD EPYC, Intel Xeon, Intel Xeon 6975P-C).", "r²SCAN elastic band in our DFT code, 3 runs (211 atoms): 815 to 900 s each on 16 vCPUs (AMD EPYC).", "HSE06 relaxation in our DFT code (208 atoms): 292 s on 16 vCPUs (AMD EPYC).", "HSE06 single point with a search for lower states in our DFT code (208 atoms): 31 s on one H200.", "HSE06 relaxation of a reaction's end in our DFT code, 3 runs (208 to 211 atoms): 350 to 853 s each on 16 vCPUs (Intel Xeon).", "HSE06 elastic band in our DFT code (211 atoms): 2,442 s on 32 vCPUs (AMD EPYC).", "HSE06 single point with a search for lower states in our DFT code, 4 runs (208 to 211 atoms): 34 to 35 s each on one H100.", "HISS single point with a search for lower states in our DFT code, 5 runs (208 to 211 atoms): 48 to 64 s each on one H100.", "RPBE single point with a search for lower states in our DFT code, 5 runs (208 to 211 atoms): 84 to 425 s each on 16 vCPUs (AMD EPYC, Intel Xeon, Intel Xeon 6975P-C).", "r²SCAN+rVV10 single point with a search for lower states in our DFT code, 5 runs (208 to 211 atoms): 103 to 246 s each on 16 vCPUs (AMD EPYC, AMD EPYC 9755, Intel Xeon 6975P-C).", "r²SCAN displacements of hydrogen in our DFT code, 3 runs (211 atoms): 146 to 187 s each on 16 vCPUs (AMD EPYC, Intel Xeon)."]}